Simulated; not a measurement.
{"formula": "Ba8Sn4S15", "space_group": "Pca2_1", "property": "a calculation that gave no result", "of": "relaxed structure and ground state", "method": {"name": "HSEsol", "program": "dft", "in_general": "The crystal is relaxed with density functional theory in a plane-wave PAW code, using HSEsol, a hybrid of PBEsol with a quarter of exact exchange at short range, with spin. DFT starts from a learned potential's guess (PET-MAD or PET-OMat) where that lies near the starting structure, and from the starting structure too where the guess goes far. A few collinear magnetic orders are tried wherever a moment survives, and the relaxation keeps the starting symmetry unless such an order lowers it. All this is at 0 K, for perfectly ordered crystals, without zero-point energy, spin–orbit coupling, a Hubbard U or long-range dispersion forces. Here r²SCAN relaxes each crystal first and searches its magnetic orders. HSEsol then relaxes it again on a coarser k-mesh, and its energy is corrected to the usual mesh by the change that r²SCAN shows between the two. In HSE06, where we tested it, that leaves an error of about 2 meV per atom in an insulator, and up to 20 in a metal. Where both functionals give a crystal no moments and a gap of over 0.15 eV, and r²SCAN shows that the coarser mesh displaces its structure, that is corrected in the same way."}, "notes": ["Its times may leave out other runs that it had begun."], "structure": {"relaxed_in": null, "starting_structure": "a measured one from the Crystallography Open Database", "before_relaxation": {"space_group": "Pca2_1", "cell": {"a": 28.715, "b": 8.508, "c": 25.367}, "sites": [["Ba", "4a", 0.0126, 0.155, 0], ["Ba", "4a", 0.0182, 0.5545, 0.1428], ["Ba", "4a", 0.0201, 0.0617, 0.3128], ["Ba", "4a", 0.0239, 0.3533, 0.4631], ["Ba", "4a", 0.1069, 0.7438, 0.3759], ["Ba", "4a", 0.1172, 0.7947, 0.7213], ["Ba", "4a", 0.1237, 0.4208, 0.9069], ["Ba", "4a", 0.1281, 0.292, 0.7212], ["Ba", "4a", 0.1313, 0.9082, 0.1941], ["Ba", "4a", 0.1314, 0.9448, 0.5412], ["Ba", "4a", 0.1374, 0.394, 0.2546], ["Ba", "4a", 0.1377, 0.7536, 0.0368], ["Ba", "4a", 0.2237, 0.5648, 0.4554], ["Ba", "4a", 0.225, 0.084, 0.9904], ["Ba", "4a", 0.242, 0.4481, 0.1246], ["Ba", "4a", 0.248, 0.9487, 0.3218], ["Sn", "4a", 0.0038, 0.0591, 0.1528], ["Sn", "4a", 0.0069, 0.5638, 0.306], ["Sn", "4a", 0.1179, 0.3267, 0.0725], ["Sn", "4a", 0.122, 0.9118, 0.8902], ["Sn", "4a", 0.1266, 0.4293, 0.5622], ["Sn", "4a", 0.1437, 0.1656, 0.403], ["Sn", "4a", 0.2374, 0.4333, 0.8101], ["Sn", "4a", 0.2435, 0.9207, 0.6379], ["S", "4a", 0.019, 0.2703, 0.8754], ["S", "4a", 0.0418, 0.0651, 0.7185], ["S", "4a", 0.0433, 0.7652, 0.6038], ["S", "4a", 0.0449, 0.5318, 0.7425], ["S", "4a", 0.049, 0.8962, 0.0959], ["S", "4a", 0.0572, 0.7427, 0.8804], ["S", "4a", 0.0585, 0.493, 0.0175], ["S", "4a", 0.0601, 0.207, 0.201], ["S", "4a", 0.0618, 0.3917, 0.348], ["S", "4a", 0.0639, 0.257, 0.5784], ["S", "4a", 0.0655, 0.0273, 0.4373], ["S", "4a", 0.0646, 0.71, 0.2578], ["S", "4a", 0.1063, 0.6027, 0.4906], ["S", "4a", 0.114, 0.0793, 0.9661], ["S", "4a", 0.1334, 0.5503, 0.1401], ["S", "4a", 0.1372, 0.0476, 0.3097], ["S", "4a", 0.143, 0.0451, 0.8121], ["S", "4a", 0.154, 0.5554, 0.6393], ["S", "4a", 0.1642, 0.5537, 0.7987], ["S", "4a", 0.1698, 0.037, 0.6505], ["S", "4a", 0.1839, 0.4257, 0.015], ["S", "4a", 0.1883, 0.7699, 0.9224], ["S", "4a", 0.1893, 0.9266, 0.4327], ["S", "4a", 0.1919, 0.2851, 0.5299], ["S", "4a", 0.1932, 0.0919, 0.1142], ["S", "4a", 0.199, 0.6047, 0.3312], ["S", "4a", 0.2326, 0.2789, 0.8884], ["S", "4a", 0.235, 0.7611, 0.2101], ["S", "4a", 0.2425, 0.7746, 0.5566], ["S", "4a", 0.2443, 0.267, 0.2382]]}}, "notes_on_the_results": {"notes": ["For this cell, the hybrid's levels need more than 48 GiB of memory, and no run with more gave a result here."]}, "run_times": {"this_calculation": ["The learned potential PET-MAD, first guess at the structure, which DFT may not use (216 atoms): 28 s on 4 vCPUs (Intel Xeon).", "r²SCAN single point, 2 runs (216 atoms): 14 min (6 k-points) and 15 min (3 k-points, spin-polarised) on 16 vCPUs (Intel Xeon).", "r²SCAN relaxation (216 atoms, 3 k-points, 8 steps): 21 min on 16 vCPUs (Intel Xeon).", "The DFT code, check of an input that wasn't run, unfinished: 30 s on 32 vCPUs (AMD EPYC).", "Together these used 13 vCPU-hours."]}}